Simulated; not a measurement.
{"formula": "TlHBr", "space_group": "Immm", "property": "orbital make-up of the electronic states", "method": {"name": "r²SCAN+rVV10, with Löwdin's projections of the states", "program": "our DFT code", "known_error": "In our tests on 61 crystals, our DFT code and VASP agreed within 0.05 eV on a centre and 1 point on a share nine times in ten, but another choice of orbitals often changes a share by 10 to 60% of itself, and typically moves a centre by 0.1 eV, or by 0.3 for an early metal's d and 0.7 for a metal's p."}, "notes": ["Our DFT code projects the states on free atoms' orbitals, made orthogonal by Löwdin's method, and our own script averages over energy, so counts and shares are approximate.", "A shell's centre is the mean energy of the middle 80% of its filled states, over all its element's atoms, and its marks are the means around their 10% and 90% points. Its count includes its share of the bonds, so a formally empty shell has one too.", "Energies are from the valence-band top, and states are counted down to −12 eV, or −17 for Tl 6s, Tl 6p and Br 4p. A shell may have gaps between its marks, so its centre is a mean and needn't be a level. Weight in a distant band can pull a mark far out, and the centre too.", "The shares of the highest filled and the lowest empty state are means over any states that are degenerate with them. Those within 0.3 eV can differ, since a flatter band nearby can outweigh that state.", "The rest of the states lies in shells that aren't named, such as most elements' outer s, or in no orbital, as between the atoms.", "These states are calculated without spin–orbit coupling, which would split Br 4p and Tl 6p.", "The remaining notes are on the crystal's structure and ground state.", "Without spin–orbit coupling, the gap in r²SCAN+rVV10 of a halide of Tl or Pb is typically about 10% too narrow.", "With spin–orbit coupling a gap in r²SCAN+rVV10 is usually too narrow, so it needn't be nearer the real one than the gap without."], "values": {"filled_shells": {"Tl 6s": {"electrons_per_atom": 1.9, "centre_eV": -3.64, "lower_mark_eV": -5.1, "upper_mark_eV": -0.6}, "Tl 6p": {"electrons_per_atom": 0.8, "centre_eV": null, "lower_mark_eV": null, "upper_mark_eV": -1.0}, "H 1s": {"electrons_per_atom": 1.0, "centre_eV": -5.79, "lower_mark_eV": -6.2, "upper_mark_eV": -3.9}, "Br 4p": {"electrons_per_atom": 5.4, "centre_eV": -1.66, "lower_mark_eV": -3.6, "upper_mark_eV": -0.6}}, "shares_within_0.3_eV_of_the_valence_band_top_percent": {"Br 4p": 61, "Tl 6s": 34, "Tl 6p": 4, "the rest": 1}, "shares_within_0.3_eV_of_the_conduction_band_bottom_percent": {"Tl 6p": 81, "Br 4p": 5, "H 1s": 2, "Tl 6s": 1, "the rest": 12}, "shares_of_the_highest_filled_state_percent": {"Br 4p": 62, "Tl 6s": 35, "Tl 6p": 2, "the rest": 1}, "shares_of_the_lowest_empty_state_percent": {"Tl 6p": 83, "Br 4p": 3, "H 1s": 2, "the rest": 12}}, "structure": {"cell": {"a": 4.522, "b": 4.714, "c": 15.287}, "sites": [["Tl", "4i", 0, 0, 0.3631], ["H", "4e", 0.4172, 0, 0], ["Br", "4i", 0, 0, 0.1625]], "relaxed_in": "r²SCAN+rVV10", "starting_structure": "a calculated one from the Alexandria database"}, "ground_state": {"method": "r²SCAN+rVV10", "program": "our DFT code", "energy_above_hull_meV_per_atom": 51, "magnetic_order": "none"}, "notes_on_the_results": {"notes": ["Part of Tl 6p lies far down, among the s bands, which pull its lower mark down to −14.0 eV, and can pull its centre too, which comes out at −3.80 eV, so neither is given as a value."]}, "run_times": {"this_property": ["Our DFT code, r²SCAN+rVV10 single point with density of states (6 atoms, 6×6×6 k-mesh, 13×13×13 k-mesh for the density of states): 22 s on 16 vCPUs (Intel Xeon)."]}}